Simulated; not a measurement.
{"material": "amorphous SiO₂/largely crystalline HfO₂ with an oxide layer of 75% U and 25% Yb", "family": "dipole layers between amorphous silica and largely crystalline hafnia", "design": {"dopant": "U", "codopant": "Yb", "share": 25}, "added_cations_1e14_per_cm2": {"U": 5.44, "Yb": 1.81}, "method": "Learned potentials made this structure. NEP89 quenched the two films, and PET-MAD relaxed them, and then, with every mass set to 25 u, melted the middle of the stack at 5000 K, held it at 3200 K for 4.5 ps, cooled it to 1400 K in 9 ps and then to 100 K, and relaxed it. r²SCAN in VASP at 420 eV (PAW, Γ point, dipole correction) then relaxed it for up to 12 steps, towards 0.12 eV/Å. Atoms tagged 0 stayed where the potentials put them, and those tagged 2 moved as one body. A threshold shift is the vacuum step of a blank, which is the same stack with a layer of HfO₂, less this stack's. The learned potential is poor for open 4f shells, so it melted Lu in place of Yb, and only the DFT relaxation tells the two apart. There Yb is trivalent, with its 4f electrons held in the core, so their levels are left out of the gap. Our DFT code has no PAW file of Eu, Gd or Yb with 4f in the core, so VASP calculated these cells. The undoped ones are our DFT code's.", "check_against_measurements": "This method missed its check: for six elements, differences between mean shifts were 0.32 V off, where 0.25 was allowed and predicting no change gives 0.44. That supports a large change's direction, and not its size. The other quantities are unchecked. No measured shift was compared for U. No measured shift was compared for Yb.", "limits": "There is no silicon channel, gate metal or fixed charge, and the layer was put at the interface by hand. The potentials have no explicit long-range electrostatics. PET-MAD's energies favour large dipoles more than r²SCAN's do, so it probably exaggerates differences between layers. The slab's free faces can set its gap. The melt's height is fixed by an assumed volume for each oxide, which the added thickness mostly repeats.", "note": "This is one small glass. Its step scatters from glass to glass by 0.6 to 1.2 V, depending on the layer, so only the mean of many is a prediction. A state's shares are of its weight inside VASP's PAW spheres, and another division would give other shares.", "zero_of_the_shifts": "The blank only adds HfO₂ to HfO₂, which should shift nothing, yet its vacuum step lies 0.26 ± 0.05 V from that of the stack with no layer, for an unknown cause. So the zero of these shifts is unsure by about that much, and those from the blank were mostly more negative than the measured ones. This layer's mean shift is negative from the blank and positive from the stack with no layer, so the calculation doesn't show which way it moves a threshold.", "threshold_shift_of_all_cells_V": {"mean": -0.079, "standard_error": 0.065, "cells": 127, "mean_from_the_stack_with_no_layer": 0.186}, "r2SCAN": {"vacuum_step_hafnia_less_silica_eV": -1.415, "slab_gap_eV": 1.462, "highest_filled_state_shares": {"O": 0.73, "Si": 0.0, "Hf": 0.03, "Yb": 0.0, "U": 0.24}, "lowest_empty_state_shares": {"O": 0.04, "Si": 0.0, "Hf": 0.0, "Yb": 0.0, "U": 0.96}, "threshold_shift_V": -0.275, "largest_force_left_eV_per_angstrom": 0.462, "dopants": {"U": {"effective_coordination_number": 4.78, "oxygen_bond_angstrom": 2.038, "share_of_its_oxygens_on_Si": 0.21, "share_of_its_oxygens_on_Hf": 0.48}, "Yb": {"effective_coordination_number": 5.68, "oxygen_bond_angstrom": 2.241, "share_of_its_oxygens_on_Si": 0.33, "share_of_its_oxygens_on_Hf": 0.25}}, "Si_O_Si_bridges": 44, "oxygens_on_one_Si": 8, "O_O_bonds": 0}, "structure_from_the_learned_potentials": {"cell_angstrom": [10.5, 10.5, 30.0], "elements": "O O O O O O O O O Si O O Si Si O Si Si Si O O O O O O O Si O O O O O Si O O O O O O O O O O Si Si Si O Si O O O Si O O O Si Si O O Si Si Si O Si O Si Si O O Si O Si Si O Hf O O O O O O O Hf Hf O O O Hf Hf O Hf O O O Hf Hf O Hf O O O Hf O O O O O O Hf O O O O Hf O O Hf O Hf Hf O O O O Hf O Hf O O O O O Hf O Hf Hf O Hf Hf O Hf O Hf O O O Yb U O O O U Yb O O O O O O O O O U O U O O O O U O U O O", "tags": "10010001001010111010110111011000110111100011001000000010111011111011000022212112122111212112221111111212121121222111112212211211122222122122212211111111111111111111111111111", "positions_angstrom": [[2.065, 1.905, 10.573], [7.977, 2.748, 6.874], [0.426, 9.484, 7.456], [1.956, 7.929, 11.558], [2.584, 2.646, 5.746], [4.185, 0.449, 6.208], [9.515, 9.741, 5.27], [1.748, 5.775, 9.978], [2.039, 4.202, 7.773], [7.746, 1.691, 8.07], [4.033, 0.116, 19.098], [6.371, 1.012, 7.613], [2.575, 0.886, 9.427], [0.568, 9.525, 5.83], [5.051, 8.677, 14.235], [5.353, 5.156, 9.74], [1.682, 6.33, 11.496], [9.56, 9.828, 8.244], [6.478, 10.251, 10.196], [1.297, 8.131, 5.332], [8.556, 6.196, 10.082], [4.198, 0.785, 9.562], [8.597, 4.931, 5.632], [5.649, 6.508, 17.164], [7.574, 2.091, 9.637], [2.39, 1.56, 12.172], [0.085, 3.268, 6.244], [9.964, 2.031, 16.582], [6.029, 6.34, 10.72], [8.351, 9.051, 7.489], [9.152, 0.88, 8.074], [5.559, 10.349, 6.866], [1.175, 1.906, 13.123], [0.209, 6.045, 12.129], [2.138, 6.81, 7.508], [1.99, 9.906, 9.792], [9.597, 9.377, 9.81], [6.206, 1.863, 11.827], [10.168, 9.133, 12.502], [9.245, 4.48, 8.216], [2.243, 1.184, 7.899], [7.773, 6.522, 7.584], [9.562, 5.789, 13.243], [2.683, 5.792, 14.124], [9.147, 3.828, 6.708], [1.614, 5.299, 5.45], [5.141, 3.063, 12.074], [8.038, 7.598, 5.247], [1.598, 0.23, 5.497], [6.657, 4.666, 8.843], [1.607, 3.85, 6.254], [4.051, 5.562, 8.766], [10.165, 6.702, 6.612], [6.602, 9.758, 5.726], [7.174, 1.066, 10.843], [1.216, 6.734, 6.173], [2.74, 10.431, 12.216], [9.293, 3.991, 18.846], [5.035, 9.883, 9.612], [2.69, 1.112, 6.329], [7.547, 6.687, 11.255], [2.806, 5.69, 12.486], [9.043, 9.398, 11.356], [4.234, 8.866, 10.591], [2.723, 9.253, 11.093], [8.066, 5.465, 8.764], [4.901, 3.951, 10.724], [8.427, 0.393, 11.624], [8.619, 6.443, 6.211], [5.19, 9.317, 8.097], [2.451, 5.576, 8.521], [8.099, 9.102, 5.877], [5.442, 3.885, 22.936], [3.972, 7.386, 24.323], [2.677, 2.139, 24.698], [9.297, 9.024, 20.357], [5.119, 9.135, 24.749], [1.515, 5.689, 21.132], [10.107, 8.397, 16.572], [7.972, 3.887, 22.746], [6.748, 5.585, 21.016], [6.559, 5.635, 23.227], [1.308, 2.139, 23.223], [1.548, 9.254, 20.985], [9.3, 2.027, 20.428], [7.139, 1.508, 17.3], [1.309, 9.137, 23.221], [7.969, 3.837, 20.567], [10.37, 2.135, 24.75], [2.721, 0.416, 20.649], [6.648, 7.436, 19.229], [2.678, 9.14, 24.696], [2.676, 5.642, 24.697], [3.972, 0.386, 24.326], [2.876, 3.904, 20.612], [1.616, 2.098, 21.169], [2.762, 7.457, 20.629], [2.551, 1.77, 15.823], [3.845, 4.409, 18.646], [1.751, 9.765, 15.116], [3.087, 0.238, 17.141], [2.722, 7.387, 22.739], [4.029, 5.613, 20.882], [5.117, 5.635, 24.748], [7.881, 8.241, 11.533], [7.927, 5.638, 24.702], [9.246, 5.612, 20.933], [5.341, 5.724, 19.338], [0.192, 3.888, 22.937], [7.345, 8.936, 16.272], [0.193, 7.388, 22.936], [10.371, 9.137, 24.749], [9.223, 7.387, 24.329], [6.623, 0.246, 19.318], [6.841, 9.084, 21.145], [5.336, 9.065, 19.584], [9.65, 4.393, 14.035], [8.095, 7.358, 20.584], [3.971, 3.885, 24.327], [7.972, 0.387, 22.744], [6.857, 2.126, 21.075], [7.929, 2.139, 24.703], [7.974, 7.386, 22.744], [5.528, 1.988, 19.186], [4.069, 9.118, 21.089], [6.56, 2.138, 23.228], [9.363, 10.409, 14.869], [4.102, 2.263, 20.561], [4.337, 1.952, 17.574], [2.722, 0.388, 22.74], [5.444, 0.388, 22.936], [9.225, 0.386, 24.327], [0.194, 0.387, 22.932], [1.308, 5.639, 23.223], [0.129, 5.619, 19.552], [5.119, 2.136, 24.753], [6.56, 9.137, 23.226], [8.204, 0.269, 20.558], [5.446, 7.386, 22.935], [9.222, 3.886, 24.33], [7.928, 9.14, 24.701], [0.041, 8.822, 18.544], [2.72, 3.888, 22.742], [10.37, 5.638, 24.751], [1.557, 3.749, 17.03], [8.409, 7.032, 16.51], [3.403, 3.637, 16.558], [1.611, 7.001, 14.416], [9.448, 0.24, 18.452], [1.236, 3.923, 19.41], [8.273, 0.548, 16.258], [0.662, 2.868, 14.859], [9.476, 7.056, 14.338], [1.257, 7.26, 19.188], [5.851, 3.979, 13.229], [3.744, 2.409, 12.549], [8.206, 4.785, 16.366], [1.713, 9.527, 17.87], [4.114, 7.448, 19.132], [6.859, 6.283, 14.877], [8.074, 5.785, 12.523], [0.038, 2.322, 18.65], [9.246, 6.984, 18.638], [0.395, 8.683, 14.488], [5.172, 3.768, 15.93], [2.205, 4.336, 14.632], [6.459, 3.843, 19.15], [4.499, 9.338, 16.883], [7.196, 4.263, 14.813], [3.944, 6.116, 15.055], [5.306, 7.734, 15.735], [1.711, 1.299, 18.729], [7.665, 2.368, 14.829]]}, "structure_after_r2SCAN": {"cell_angstrom": [10.5, 10.5, 30.0], "elements": "O O O O O O O O O Si O O Si Si O Si Si Si O O O O O O O Si O O O O O Si O O O O O O O O O O Si Si Si O Si O O O Si O O O Si Si O O Si Si Si O Si O Si Si O O Si O Si Si O Hf O O O O O O O Hf Hf O O O Hf Hf O Hf O O O Hf Hf O Hf O O O Hf O O O O O O Hf O O O O Hf O O Hf O Hf Hf O O O O Hf O Hf O O O O O Hf O Hf Hf O Hf Hf O Hf O Hf O O O Yb U O O O U Yb O O O O O O O O O U O U O O O O U O U O O", "tags": "10010001001010111010110111011000110111100011001000000010111011111011000022212112122111212112221111111212121121222111112212211211122222122122212211111111111111111111111111111", "positions_angstrom": [[2.015, 1.911, 10.54], [7.977, 2.748, 6.874], [0.426, 9.484, 7.456], [1.798, 7.956, 11.418], [2.584, 2.646, 5.746], [4.185, 0.449, 6.208], [9.515, 9.741, 5.27], [1.632, 5.758, 9.911], [2.039, 4.202, 7.773], [7.746, 1.691, 8.07], [3.843, 0.083, 18.834], [6.371, 1.012, 7.613], [2.571, 0.9, 9.414], [0.568, 9.525, 5.83], [4.743, 8.681, 14.043], [5.337, 5.14, 9.716], [1.52, 6.369, 11.395], [9.56, 9.828, 8.244], [6.471, 10.234, 10.168], [1.297, 8.131, 5.332], [8.521, 6.234, 10.073], [4.191, 0.79, 9.579], [8.597, 4.931, 5.632], [5.339, 6.41, 16.888], [7.558, 2.1, 9.636], [2.287, 1.558, 12.14], [0.085, 3.268, 6.244], [9.708, 1.95, 16.536], [5.964, 6.36, 10.675], [8.351, 9.051, 7.489], [9.152, 0.88, 8.074], [5.559, 10.349, 6.866], [1.013, 1.885, 13.023], [0.073, 6.072, 12.1], [2.138, 6.81, 7.508], [1.973, 9.924, 9.742], [9.593, 9.375, 9.815], [6.103, 1.798, 11.794], [10.088, 9.13, 12.534], [9.245, 4.48, 8.216], [2.243, 1.184, 7.899], [7.773, 6.522, 7.584], [9.403, 5.814, 13.189], [2.45, 5.825, 13.961], [9.147, 3.828, 6.708], [1.614, 5.299, 5.45], [5.051, 3.012, 12.005], [8.038, 7.598, 5.247], [1.598, 0.23, 5.497], [6.657, 4.666, 8.843], [1.607, 3.85, 6.254], [4.051, 5.562, 8.766], [10.165, 6.702, 6.612], [6.602, 9.758, 5.726], [7.136, 1.064, 10.821], [1.216, 6.734, 6.173], [2.625, 10.422, 12.201], [8.994, 3.809, 18.661], [5.012, 9.876, 9.613], [2.69, 1.112, 6.329], [7.466, 6.745, 11.197], [2.672, 5.753, 12.35], [8.994, 9.421, 11.336], [4.19, 8.882, 10.608], [2.654, 9.256, 11.056], [8.066, 5.465, 8.764], [4.865, 3.91, 10.662], [8.402, 0.418, 11.606], [8.619, 6.443, 6.211], [5.19, 9.317, 8.097], [2.451, 5.576, 8.521], [8.099, 9.102, 5.877], [4.945, 3.668, 22.54], [3.476, 7.168, 23.927], [2.18, 1.921, 24.302], [8.87, 8.873, 20.162], [4.622, 8.918, 24.352], [1.09, 5.52, 20.78], [9.993, 8.402, 16.532], [7.475, 3.67, 22.35], [6.325, 5.455, 20.66], [6.062, 5.418, 22.83], [0.811, 1.921, 22.827], [0.991, 8.956, 20.649], [8.819, 1.904, 20.233], [6.981, 1.665, 17.266], [0.812, 8.92, 22.825], [7.564, 3.687, 20.228], [9.873, 1.918, 24.354], [2.305, 0.106, 20.152], [6.342, 7.284, 18.844], [2.181, 8.923, 24.3], [2.179, 5.424, 24.301], [3.475, 0.168, 23.93], [2.565, 3.761, 20.261], [1.01, 1.743, 20.643], [2.408, 7.216, 20.265], [2.294, 1.758, 15.545], [3.499, 4.279, 18.294], [1.61, 9.726, 15.371], [2.801, 0.188, 16.915], [2.225, 7.17, 22.342], [3.648, 5.434, 20.531], [4.62, 5.417, 24.352], [7.819, 8.286, 11.508], [7.43, 5.421, 24.306], [8.82, 5.438, 20.622], [5.017, 5.571, 18.972], [-0.305, 3.671, 22.54], [7.15, 9.024, 16.161], [-0.304, 7.17, 22.539], [9.874, 8.92, 24.352], [8.726, 7.17, 23.932], [6.342, -0.012, 18.87], [6.35, 8.895, 20.768], [4.963, 8.887, 19.174], [9.393, 4.411, 13.977], [7.693, 7.18, 20.272], [3.474, 3.667, 23.93], [7.476, 0.17, 22.348], [6.397, 1.892, 20.677], [7.432, 1.922, 24.307], [7.477, 7.169, 22.348], [5.214, 1.777, 18.887], [3.554, 8.952, 20.626], [6.063, 1.92, 22.832], [9.232, 10.423, 14.834], [3.646, 2.11, 20.184], [4.14, 1.793, 17.157], [2.225, 0.17, 22.344], [4.947, 0.17, 22.54], [8.728, 0.168, 23.931], [-0.303, 0.17, 22.536], [0.81, 5.421, 22.826], [-0.268, 5.448, 19.256], [4.622, 1.919, 24.357], [6.063, 8.919, 22.83], [7.773, 0.103, 20.252], [4.949, 7.169, 22.539], [8.725, 3.669, 23.934], [7.431, 8.922, 24.305], [-0.139, 8.699, 18.656], [2.223, 3.67, 22.346], [9.872, 5.42, 24.355], [1.306, 3.759, 16.694], [8.173, 7.087, 16.391], [3.155, 3.535, 16.259], [1.512, 7.154, 14.29], [9.26, 0.143, 18.38], [0.942, 3.815, 19.085], [8.04, 0.6, 16.19], [0.358, 2.877, 14.712], [9.355, 7.043, 14.341], [0.979, 7.01, 18.786], [5.765, 3.961, 13.133], [3.645, 2.407, 12.532], [7.949, 4.863, 16.33], [1.604, 9.62, 18.286], [3.796, 7.239, 18.819], [6.715, 6.356, 14.736], [7.931, 5.844, 12.477], [-0.207, 2.119, 18.659], [8.961, 6.931, 18.47], [0.195, 8.736, 14.532], [5.013, 3.763, 15.736], [1.845, 4.405, 14.389], [6.068, 3.714, 18.857], [4.202, 9.183, 16.802], [6.977, 4.28, 14.768], [3.758, 6.032, 14.856], [5.05, 7.676, 15.506], [1.584, 1.432, 18.17], [7.518, 2.345, 14.803]]}, "run_times": ["melt and quench of 2 cells with the learned potential PET-MAD, 64 runs (173 atoms): 2,969 to 5,810 s each on 4 vCPUs (AMD EPYC, Intel Xeon).", "r²SCAN relaxation in VASP, 127 runs (173 atoms): 1,730 to 6,597 s each on 16 vCPUs (AMD EPYC, Intel Xeon).", "HSE06 single point in VASP, 4 runs (173 atoms): 1,782 to 3,195 s each on 16 vCPUs (AMD EPYC, Intel Xeon).", "r²SCAN relaxation in VASP, with no result as it passed its time limit: 24,004 s on 16 vCPUs (Intel Xeon)."]}